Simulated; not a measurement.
{"subject": "Diffusion of one Cu adatom on Ir(111) with a quarter monolayer of O", "series": ["Adatoms on Ir(111) with a quarter monolayer of O, in which the adatom changes", "Cu adatoms on Ir(111), with a quarter monolayer of an adsorbate, in which the adsorbate changes"], "substrate": "The cell has Ir₆₄O₄ and one adatom, in 10.84 × 10.84 Å at 60°, and is 23.4 Å high. It was cut from the fcc crystal (a = 3.834 Å in r²SCAN+rVV10), with close-packed rows along x, and its lowest 32 atoms are held. The added element's arrangement is a chosen model, p(2×2) and begun in the fcc hollows, and wasn't compared with others, such as mixed, clustered or misfitted ones. The clean slab was relaxed in each semilocal method, also from one random shake, which found nothing lower by over 0.02 eV. No other reconstruction was tried, whatever the real face does.", "method": {"r²SCAN+rVV10": "Plane-wave PAW in the DFT code, with a cutoff of 570 eV (the middle of a smooth one), 3 × 3 k-points centred on Γ, Gaussian smearing of 0.15 eV extrapolated to zero, and a dipole correction. Sites and saddles were run without spin, unless a test of each found a lower magnetic state. Each site and saddle is converged to 0.03 eV/Å on DFT's own forces, and each saddle's DFT curvature along its path is negative or nearly zero, unless a doubt says otherwise. Forces had an SCF tolerance of 1e-6 eV an atom, which is looser than the default. Each energy had the default, and the program's search for lower electronic states.", "PBEsol": "Converged in the same way at its own lattice constant (-0.1%), with a cutoff of 510 eV. Its points began at r²SCAN+rVV10's, and it had no search of its own for other sites or paths.", "RPBE": "Converged in the same way at its own lattice constant (+1.4%), with a cutoff of 510 eV. Its points began at r²SCAN+rVV10's, and it had no search of its own for other sites or paths.", "search": "The learned potential PET-MAD-S v1.6.0 and then PET-OMAD-S v1.0.0, corrected to this case's 18 r²SCAN+rVV10 points, proposed the structures. From 10 unlike places it found 5 sites and traced 3 paths between sites. Exchange with the surface's atoms isn't covered. Every energy here is DFT's, but which sites a saddle joins, and the stability of each point in other directions, rest on that corrected potential.", "left_out": "The energies have no zero-point or thermal part, and no spin–orbit coupling. The cell is neutral, and the surface has no defects but those named."}, "known_errors": ["No measurement on a strained, capped, alloyed or partly covered metal was compared. Against 87 measured barriers on flat faces, mostly of metals, r²SCAN+rVV10's median error is 26% (0.08 eV), more often too high than too low, which misses our mark of 20%. Between cases that share an adatom or a substrate and differ by over 0.1 eV, it has the right order in 169 of 186 pairs, with a mean error of 47% of the mean difference. The measurements have errors too, and those of different laboratories sometimes differ severalfold. On the 67 that all three have, the median errors are 25% in r²SCAN+rVV10, 26% in PBEsol and 19% in RPBE.", "Against 26 measured adsorption energies of metal atoms, nearly all on metals, r²SCAN+rVV10's median error is 26% (0.53 eV; always guessing the measured median gives 15%), and it binds too strongly in 21. That misses our mark of 10%.", "A harder search from other starts, begun on another potential, was made for 24 random cases of this sort. It changed none of 31 barriers by over 0.03 eV, and 2 more had a value in only one of the searches. Rearranged structures are only met by chance, and it met one over 0.1 eV below the usual search's lowest in 1 of those cases. In one its lowest site was 1.6 eV (20%) higher.", "In 15 random cases on flat metals, two more layers with a finer k-mesh and more vacuum changed barriers by a mean of 0.01 eV (2% of their mean size) and at most 0.03 eV, and adsorption energies by a mean of 0.04 eV (1% or less of their mean size) and at most 0.14 eV. In 1 case the larger cell gave no barrier. In one more the two cells' lowest sites were unlike structures, 2.8 eV apart.", "In 11 random cases on flat metals, a wider cell changed barriers by a mean of 0.01 eV (3% of their mean size) and at most 0.07 eV, and adsorption energies by a mean of 0.04 eV (1% of their mean size) and at most 0.11 eV. In one more the two cells' lowest sites were unlike structures, 1.1 eV apart."], "meanings": "An adsorption energy is from the clean slab and the free atom, and is negative where the atom binds. A barrier for hopping is the highest saddle on the lowest route that was found from the adatom's lowest site to a copy of it, less that site's energy. A structure counts as rearranged, and not as a site, if an atom of the slab has left its place, or if the adatom lies over 2 Å below where it would touch the slab from above (by covalent radii). The capping O isn't counted in that height, so a site may lie between the caps or under them. At a site the O may have moved to the next hollow, but not off the slab.", "energies_eV": {"barrier for hopping, in the easiest direction": {"r²SCAN+rVV10": 0.304, "PBEsol": 0.331, "RPBE": 0.354}, "adsorption energy": {"r²SCAN+rVV10": -3.266, "PBEsol": -3.194, "RPBE": -2.383}}, "agreement_between_methods": ["The barrier for hopping spans 0.050 eV among these 3 methods, or 15% of their mean size.", "The adsorption energy spans 0.883 eV among these 3 methods, or 30% of their mean size.", "They agree on the sign of each energy that more than one of them gives."], "rates_per_second": {"about": "At 25, 100, 250 and 400 °C, for crossing one copy of that saddle from the site that its barrier counts from, by transition-state theory with no tunnelling or recrossing. Every method takes r²SCAN+rVV10's prefactors, which treat the adatom alone, on a held slab, as a quantum harmonic oscillator. The prefactors haven't been checked against measurements, and an error of 0.1 eV in a barrier changes a rate 49-fold at 25 °C and 5.6-fold at 400 °C.", "hopping, in the easiest direction": {"prefactor": "2.4e12, 2.4e12, 2.4e12, 2.4e12 (from vibrations of 2.9, 2.9 and 6.4 THz at the site, and 3.8 and 5.9 THz across the saddle)", "r²SCAN+rVV10": "1.8e7, 1.9e8, 2.9e9, 1.3e10", "PBEsol": "6.2e6, 8.2e7, 1.6e9, 8.0e9", "RPBE": "2.5e6, 4.0e7, 9.4e8, 5.4e9", "fastest_over_slowest": "7, 4.7, 3, 2.4"}}, "routes_in_r²SCAN+rVV10": {"barrier for hopping, in the easiest direction": "Routes of this height span the whole plane. On the corrected potential one of them has 4 moves, of 1.6, 1.4, 1.4 and 1.6 Å, and advances by (-2.7, 4.7) Å."}, "sites_and_saddles_in_r²SCAN+rVV10": {"lowest site": {"place": "an hcp hollow (above an atom of the second layer)", "nearest_neighbours_A": "3 Ir at 2.50", "height_over_the_clean_slab's_outermost_atom_A": 0.78, "most_displaced_atom_of_the_slab": "O, by 0.07 Å", "adatom's_Bader_charge_e": 0.38, "adatom's_Hirshfeld_moment_muB": 0.0, "change_in_the_work_function_eV": -0.69, "atoms_around_the_adatom_A": "Cu 0.00 0.00 0.00; Ir -1.33 0.77 -1.96; Ir 1.33 0.77 -1.96; Ir 0.00 -1.54 -1.96; O -2.76 1.59 -0.74; O 2.76 1.59 -0.74; O 0.00 -3.19 -0.74; Ir 0.00 3.14 -2.04; Ir -2.72 -1.57 -2.04; Ir 2.72 -1.57 -2.04; Ir 0.00 0.00 -4.18"}, "saddle of the hop": {"energy_over_the_lowest_site_eV": 0.304, "place": "0.4 Å from an hcp hollow (above an atom of the second layer)", "nearest_neighbours_A": "1 O at 2.11, 1 Ir at 2.41, 1 Ir at 2.56, 1 Ir at 2.80", "height_over_the_clean_slab's_outermost_atom_A": 0.77, "most_displaced_atom_of_the_slab": "O, by 0.12 Å", "adatom's_Bader_charge_e": 0.49, "adatom's_Hirshfeld_moment_muB": 0.0, "change_in_the_work_function_eV": -0.61, "adatom's_rough_share_of_the_motion_along_the_path": 0.98, "atoms_around_the_adatom_A": "Cu 0.00 0.00 0.00; O 1.58 -1.22 -0.68; Ir -1.21 0.40 -2.04; Ir 1.57 0.45 -1.97; Ir 0.13 -2.00 -1.95; Ir 0.23 2.72 -1.95; Ir -2.49 -2.00 -1.97; O -1.19 3.53 -0.75; Ir 2.95 -2.00 -1.98; O -3.90 -1.17 -0.75"}, "other site 1": {"energy_over_the_lowest_site_eV": 0.015, "place": "an fcc hollow (above no atom of the second layer)", "nearest_neighbours_A": "3 Ir at 2.50", "height_over_the_clean_slab's_outermost_atom_A": 0.74, "most_displaced_atom_of_the_slab": "O, by 0.07 Å", "adatom's_Bader_charge_e": 0.39, "adatom's_Hirshfeld_moment_muB": 0.0, "change_in_the_work_function_eV": -0.66, "atoms_around_the_adatom_A": "Cu 0.00 0.00 0.00; Ir 0.00 1.52 -1.98; Ir 1.34 -0.90 -1.91; Ir -1.34 -0.90 -1.91; O 2.77 -0.05 -0.71; O -2.77 -0.05 -0.71; Ir 2.72 1.57 -1.93; Ir -2.72 1.57 -1.93; Ir 0.00 -3.15 -1.93"}}, "clean_surface": {"work_function_eV": {"r²SCAN+rVV10": 5.73, "PBEsol": 5.71, "RPBE": 5.51}, "top_layer's_d_band_centre_from_the_Fermi_level_eV": {"r²SCAN+rVV10": {"Ir": -2.46}}}, "free_atom": {"moment_muB": {"r²SCAN+rVV10": 1.0, "PBEsol": 1.0, "RPBE": 1.0}}, "run_times": ["r²SCAN+rVV10 relaxation of a bulk metal in the DFT code (1 atoms): 12 s on 8 vCPUs (AMD EPYC).", "r²SCAN+rVV10 relaxation of a clean slab (68 atoms): 649 s on 16 vCPUs (AMD EPYC).", "search for sites and paths on the learned potential PET-MAD-S v1.6.0 (69 atoms): 541 s on 8 vCPUs (AMD EPYC).", "r²SCAN+rVV10 single points that steer the search in the DFT code, 3 runs (69 atoms): 75 to 992 s each on 16 vCPUs (AMD EPYC, Intel Xeon, Intel Xeon 6975P-C).", "search for sites and paths on the learned potential PET-OMAD-S v1.0.0, corrected to the DFT points so far, 3 runs (69 atoms): 69 to 172 s each on 8 vCPUs (AMD EPYC, Intel Xeon).", "r²SCAN+rVV10 points that settle a minimum, and its search for lower states, in the DFT code, 3 runs (69 atoms): 1,604 to 2,163 s each on 16 vCPUs (AMD EPYC 9755, Intel Xeon).", "r²SCAN+rVV10 points that settle a saddle, and its search for lower states, in the DFT code, 2 runs (69 atoms): 1,336 to 2,398 s each on 16 vCPUs (Intel Xeon).", "r²SCAN+rVV10 single point of a clean slab, with the search for lower states, in the DFT code (68 atoms): 1,748 s on 16 vCPUs (Intel Xeon).", "r²SCAN+rVV10 states of a free atom in the DFT code (1 atoms): 40 s on 8 vCPUs (AMD EPYC).", "r²SCAN+rVV10 single points for the adatom's vibrations in the DFT code, 2 runs (69 atoms): 360 to 721 s each on 16 vCPUs (AMD EPYC, Intel Xeon).", "PBEsol relaxation of a bulk metal in the DFT code (1 atoms): 8 s on 8 vCPUs (AMD EPYC).", "PBEsol relaxation of a clean slab, 2 runs (68 atoms): 68 to 329 s each on 16 vCPUs (AMD EPYC, Intel Xeon).", "PBEsol single point of a clean slab, with the search for lower states, in the DFT code (68 atoms): 764 s on 16 vCPUs (Intel Xeon).", "PBEsol states of a free atom in the DFT code (1 atoms): 11 s on 8 vCPUs (AMD EPYC).", "PBEsol points that settle a minimum, and its search for lower states, in the DFT code, 3 runs (69 atoms): 613 to 784 s each on 16 vCPUs (Intel Xeon, Intel Xeon Platinum 8488C).", "PBEsol points that settle a saddle, and its search for lower states, in the DFT code, 2 runs (69 atoms): 412 to 589 s each on 16 vCPUs (AMD EPYC, Intel Xeon 6975P-C).", "RPBE relaxation of a bulk metal in the DFT code (1 atoms): 9 s on 8 vCPUs (AMD EPYC).", "RPBE relaxation of a clean slab, 2 runs (68 atoms): 43 to 528 s each on 16 vCPUs (Intel Xeon, Intel Xeon 6975P-C).", "RPBE single point of a clean slab, with the search for lower states, in the DFT code (68 atoms): 287 s on 16 vCPUs (AMD EPYC).", "RPBE states of a free atom in the DFT code (1 atoms): 12 s on 8 vCPUs (AMD EPYC).", "RPBE points that settle a minimum, and its search for lower states, in the DFT code, 3 runs (69 atoms): 371 to 899 s each on 16 vCPUs (AMD EPYC 9755, Intel Xeon, Intel Xeon 6975P-C).", "RPBE points that settle a saddle, and its search for lower states, in the DFT code, 2 runs (69 atoms): 554 to 1,067 s each on 16 vCPUs (Intel Xeon, Intel Xeon 6975P-C)."]}